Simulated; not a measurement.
{"formula": "BeGaF5", "space_group": "C2/c", "property": "spin–orbit splittings at the band edges", "method": {"name": "r²SCAN with spin–orbit coupling", "program": "dft", "known_error": "In our tests on 11 semiconductors with no atom heavier than tellurium, r²SCAN's split-off energies were typically 5% under the measured ones (in Carrier and Wei, arXiv:cond-mat/0403409), while its gaps are usually too narrow, and its spin splittings have had only one test against measurement (Sakano et al., arXiv:1205.3005)."}, "notes": ["The bands, and so the gap, were made self-consistent with spin–orbit coupling, with no atom moved.", "The crystal has an inversion, which with time reversal keeps every level twofold, so no band's spins are split.", "The remaining notes are on the crystal's structure and ground state.", "The gap of a halide in r²SCAN is typically 25 to 35% too narrow, by our tests."], "structure": {"cell": {"a": 6.665, "b": 7.93, "c": 7.082, "beta": 116.17}, "sites": [["Be", "4e", 0, 0.3317, 0.25], ["Ga", "4a", 0, 0, 0], ["F", "4e", 0, 0.9181, 0.25], ["F", "8f", 0.0815, 0.2164, 0.12], ["F", "8f", 0.1946, 0.4436, 0.401]], "relaxed_in": "r²SCAN", "starting_structure": "a calculated one, made by putting other elements into a structure from the Materials Project or the Crystallography Open Database and relaxing it with the learned potential PET-OMat"}, "values": {"r²SCAN_gap_without_the_coupling_eV": 7.4, "r²SCAN_gap_with_the_coupling_eV": 7.4, "valence_top_at": "Γ", "conduction_bottom_at": "Γ", "valence_spin_splitting_meV": 0, "valence_spin_splitting_coefficient_α_eV_Å": 0, "conduction_spin_splitting_meV": 0, "conduction_spin_splitting_coefficient_α_eV_Å": 0}, "ground_state": {"method": "r²SCAN", "program": "dft", "energy_above_hull_meV_per_atom": 10, "magnetic_order": "none"}, "notes_on_the_results": {"notes": ["Without the coupling, neither edge is a threefold level that lies clear of the other bands, so no split-off energy is given."]}, "run_times": {"this_property": ["r²SCAN+SOC single point with band energies (14 atoms, 63 k-points, with a search for the band edges over many further k-points): 23 s on 16 vCPUs (Intel Xeon)."]}}